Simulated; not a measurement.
{"film": "hydrogenated amorphous silicon carbide (SiC:H) with 42% H", "gas": "CO", "method": "Plane-wave PAW DFT in VASP 6.6.1, at Γ, in fixed periodic cells with one neutral molecule or atom of the gas. The learned potential PET-MAD-S 1.6, with D3, proposed the sites and paths, and chose the optimiser's steps. Any structure here was then relaxed on r²SCAN+rVV10's own forces, with a cutoff of 400 eV and VASP's standard PAW datasets for most non-metals. Those settings also gave the vibrations, and leave multiple bonds such as N₂'s about 1% too long. Energies are single points at those structures, with more accurate datasets and a cutoff of 600 eV, in r²SCAN+rVV10, rev-vdW-DF2, PBE0-D3(BJ) and r²SCAN. The last lacks long-range dispersion, and any of them may prefer another site or path than the first's. Spin is assumed to be absent. Energies have no zero-point or thermal term, unless they say so.", "cells": "The film is modelled by 5 periodic cells, with no surface, which were chosen from 12 for a low energy and a wide gap. Each was built from chosen groups, with no dangling bond, by Wooten, Winer and Weaire's bond switching on our own rough springs, at a chosen 1.95 g/cm³, so its chemistry is assumed, and a deposited film has more defects. The learned potential PET-MAD-S 1.6 then relaxed each, with or without a brief anneal, and kept whichever of 70 or more local disturbances lowered it, and r²SCAN+rVV10 relaxed it to zero stress. This case tried 5 of them, with their atoms relaxed again in VASP.", "check_against_measurements": "This case has no verdict of its own. r²SCAN+rVV10's medians, with zero-point energy, were compared with measurements by marks that were set beforehand. Plain, melt-quenched amorphous SiO₂ passes, against silica glass. For He, Ne, H₂, O₂, Ar and N₂ the barriers to diffusion are off by 0.11 eV (14%) on average, and the permeabilities, at 200 to 1,000 °C, by a factor of 5. With Kr too, the permeabilities' activation energies are off by 0.16 eV (19%). Ar's barriers are too high, and O₂'s and N₂'s too low. SiO₂ of ordinary density that was built by bond switching is too open: its permeabilities are about 30 times too high, and their activation energies just miss their mark of 25%. A looser set of four barriers to diffusion, whose real films may differ from these cells, is off by 44%, and misses its mark of 35%. He's in amorphous ZrSiO₄ is within 1%, and water's is too low by under 10% in SiO₂ and by about a quarter in porous SiCOH, but H₂'s in hydrogenated carbon is six times too high. Against membranes that probably have pores or defects, with no mark, the activation energies of He and H₂ in SiC:H are six to eight times too high, and in the most methylated SiCOH, He's is about 20% too high and CO₂'s a third of the measured one. So a deposited film may pass a gas far more easily than these cells do.", "known_errors": "These are of the barrier to permeation in r²SCAN+rVV10, with percentages of the values' mean size. A case's cells scatter by 0.42 eV (37%) on average, as a standard deviation, so a median of five is itself rough. In cells of 22 films, nearly all of light elements, eight k-points or single points in a second code (our DFT code) each moved it by under 0.01 eV (under 1%) on average. Relaxing at the final settings moved it by 0.02 eV (1%), mostly through one cell that fell by a fifth. In the learned potential, eight copies of the cell with one molecule lowered it by 0.04 eV (3%) on average, and by up to 0.12 eV, in the 20 that converged. A harder search from another seed gave the same value, to 0.03 eV, in 24 of 28 cells, a lower one in two, a higher one in one, and no path in one. ", "film_alone": {"atoms_in_a_cell": {"Si": 40, "C": 44, "H": 60}, "density_g_per_cm3": 1.96, "median_gap_at_Γ_eV": {"r²SCAN+rVV10": 3.07, "rev-vdW-DF2": 2.79, "PBE0-D3(BJ)": 4.47, "r²SCAN": 3.1}}, "definitions": "A cell's path is the lowest that was found on which the gas can go on without end, in any one direction, through the periodic film. A window is a narrow place between two voids, and a top is a maximum of the energy along a path. The barrier to permeation is the highest top's energy minus the free gas's, and is negative where the whole path lies below that. The barrier to diffusion is that top's energy minus the cell's lowest site's, for a gas that has come to equilibrium among the sites. The gas has to stay whole, with no new covalent bond, though it may bind to a metal's ion, and H₂O, NH₃, HF and H₂ to any cation. Nothing here includes pinholes, cracks, grain boundaries, pores wider than a cell or transport after a reaction, any of which can carry far more in a real film. The potential searched the windows, dropping any hop in which the gas reacts, and it alone shows that a path joins up. DFT converged those of its tops that could be the highest, and their rivals, and then relaxed to both sides of the highest. A ring is a loop of the film's bonds at that top. The gas is followed in straight lines from the top to the minima on both sides, and may cross the smallest ring well before or after the top, which counts only if that ring is still whole. A larger ring is also named if one was found around the gas at the top. A top's lowest vibration is taken for the one along the path, and is left out. The gas's vibrations are harmonic, with the film held. One whose force constant is negative or under 0.05 eV/Å² is listed as soft, and is raised to that wherever it's used. The film's strain energy is that of its atoms as they stand, with the gas taken away, minus the relaxed film's. Two of the film's atoms count as bonded up to 0.33 Å beyond their covalent radii's sum, but not a metal to a metal, Si or Ge, nor two cations that only share an edge. A bond is listed as broken or made only if their distance also changes by more than 0.5 Å.", "cells_with_a_value": 5, "doubts": ["Some of these results are doubtful; see the notes after them."], "median_barrier_to_permeation_eV": {"r²SCAN+rVV10": 1.73, "rev-vdW-DF2": 1.78, "PBE0-D3(BJ)": 1.65, "r²SCAN": 2.0}, "methods_with_dispersion_agree_on_that": {"on_the_sign": true, "spread_eV": 0.13, "as_a_percent_of_r²SCAN+rVV10's": 8}, "median_barrier_to_diffusion_eV": {"r²SCAN+rVV10": 1.63, "rev-vdW-DF2": 1.61, "PBE0-D3(BJ)": 1.52, "r²SCAN": 1.62}, "r²SCAN+rVV10's_medians_with_the_gas's_zero-point_energy_eV": {"permeation": 1.79, "diffusion": 1.63}, "rough_permeability": {"about": "By transition-state theory at each cell's highest top alone: (kT/h) × (q_top/q_gas) × exp(−E/kT) × L²/(3V) ÷ RT. E is the barrier to permeation with no zero-point energy, L the path's repeat and V the cell's volume. q_top is the partition function of the gas's vibrations there, less the lowest, and q_gas the free ideal gas's in a unit volume, both from the bottoms of their wells. Every method takes r²SCAN+rVV10's vibrations. For a dilute gas, the flux through a film is this times the difference in pressure, divided by the thickness. It leaves out other paths and tops, tunnelling, the film's own motion and any change in the film on heating. It's therefore uncertain by a power of ten at best, and by many where the barrier is high, the film is cold or the cells differ.", "median_log10_of_mol_per_m_s_Pa": {"25 °C": {"r²SCAN+rVV10": -45.9, "rev-vdW-DF2": -46.7, "PBE0-D3(BJ)": -44.5, "r²SCAN": -50.3}, "200 °C": {"r²SCAN+rVV10": -34.7, "rev-vdW-DF2": -35.2, "PBE0-D3(BJ)": -33.8, "r²SCAN": -37.5}, "400 °C": {"r²SCAN+rVV10": -29.0, "rev-vdW-DF2": -29.3, "PBE0-D3(BJ)": -28.4, "r²SCAN": -31.0}}, "r²SCAN+rVV10's_in_each_cell": {"25 °C": [-48.3, -48.5, -31.0, -45.9, -33.0], "200 °C": [-36.3, -36.4, -25.3, -34.7, -26.6], "400 °C": [-30.2, -30.2, -22.4, -29.0, -23.3]}}, "by_cell": {"cell 1": {"search": "The potential tried 71 windows and relaxed 50 hops among 42 sites, in 38,064 force calls. The path repeats after 10.9 Å. DFT was run at 1 of its 3 tops, and at 2 of rival paths.", "highest_top": {"energy_above_the_free_gas_eV": {"r²SCAN+rVV10": 1.87, "rev-vdW-DF2": 1.9, "PBE0-D3(BJ)": 1.78, "r²SCAN": 2.15}, "r²SCAN+rVV10": {"it_is": "a converged saddle", "zero-point_energy_above_the_free_gas's_eV": 0.06, "gas's_wavenumbers_per_cm": [200, 240, 320, 350, 2030], "gas's_bonds_Å": [1.15], "nearest_contacts_Å": "C···H 1.86, C···H 2.01, O···H 2.12, O···H 2.31, O···H 2.42, O···H 2.44", "gas's_Bader_charge": -0.15, "from_its_centre_to_the_untouched_film's_nearest_atom_Å": 1.53, "film's_largest_move_Å": "H 0.97", "film's_strain_energy_eV": 0.78, "film's_bonds_changed": "none", "gas's_atoms_from_its_centre_Å": "O -0.34 0.35 -0.05; C 0.46 -0.46 0.07", "film's_atoms_within_4_Å_of_that_centre": "H 0.58 -0.38 -1.78; H 1.74 1.06 0.29; H -0.65 1.11 1.90; H -2.53 -0.25 0.40; H -0.31 1.97 -1.89; C 0.06 -0.72 -2.67; C -0.29 -1.66 2.19; Si -0.09 0.09 2.79; H -1.99 0.94 -1.72; C 2.29 1.77 -0.33; Si -1.38 -2.42 0.90; C -2.82 -1.30 0.47; H 2.72 -0.46 -1.72; Si -1.66 0.03 -2.83; H 2.30 0.25 2.46; C -0.72 -3.28 -0.62; Si -0.76 -2.38 -2.38; Si 2.80 0.99 -2.02; H 0.36 2.70 2.36; C 1.65 0.49 3.31; H 3.26 1.81 0.19; C -0.32 2.86 -2.52; H -2.95 1.22 2.27; C -2.50 -1.63 -2.56"}}, "barrier_to_diffusion_eV": {"r²SCAN+rVV10": 1.9, "rev-vdW-DF2": 1.87, "PBE0-D3(BJ)": 1.83, "r²SCAN": 1.87}, "the_step_across_that_top_in_r²SCAN+rVV10": {"gas's_move_Å": 7.6, "film's_largest_move_Å": 0.2, "smallest_ring_found_that_the_gas_passes_through": "Si₉C₉", "top_above_the_minima_on_its_two_sides,_at_the_relaxations'_settings_eV": [1.69, 1.89]}}, "cell 2": {"search": "The potential tried 72 windows and relaxed 29 hops among 48 sites, in 28,945 force calls. The path repeats after 10.9 Å. DFT was run at 1 of its 4 tops, and at 0 of rival paths.", "highest_top": {"energy_above_the_free_gas_eV": {"r²SCAN+rVV10": 1.89, "rev-vdW-DF2": 1.96, "PBE0-D3(BJ)": 1.77, "r²SCAN": 2.17}, "r²SCAN+rVV10": {"it_is": "a converged saddle", "zero-point_energy_above_the_free_gas's_eV": 0.05, "gas's_wavenumbers_per_cm": [210, 220, 250, 320, 2060], "gas's_bonds_Å": [1.147], "nearest_contacts_Å": "C···H 2.06, O···H 2.19, C···H 2.20, C···H 2.42, O···H 2.43, O···Si 2.58", "gas's_Bader_charge": -0.14, "from_its_centre_to_the_untouched_film's_nearest_atom_Å": 1.31, "film's_largest_move_Å": "H 0.85", "film's_strain_energy_eV": 0.86, "film's_bonds_changed": "none", "gas's_atoms_from_its_centre_Å": "O -0.04 -0.39 0.30; C 0.05 0.51 -0.40", "film's_atoms_within_4_Å_of_that_centre": "H 1.91 -0.32 -0.73; H 0.38 0.99 1.96; H -0.04 -0.94 -2.05; H -1.73 -0.73 -1.47; C -2.46 -0.83 -0.66; Si 2.74 0.56 0.10; H -0.38 -1.43 2.47; Si -1.92 -2.12 0.61; H 0.09 -3.00 -0.50; Si -0.71 1.91 2.28; Si -2.95 0.86 0.11; C 0.56 -0.94 -2.96; H 2.20 -1.14 1.96; C -1.88 2.40 0.84; H 1.60 -0.74 -2.66; H 2.13 0.53 2.36; H 1.67 2.41 1.41; C -1.42 -1.73 2.38; H -1.59 2.26 -1.88; C 2.78 -0.21 1.86; C 2.35 2.33 0.56; C -0.94 -3.38 -0.39; H 1.97 2.94 -0.26; Si -1.72 3.31 -0.83; Si -2.52 -0.27 2.89; H -0.04 1.76 -3.42; H 0.49 3.94 -0.20"}}, "barrier_to_diffusion_eV": {"r²SCAN+rVV10": 1.63, "rev-vdW-DF2": 1.61, "PBE0-D3(BJ)": 1.52, "r²SCAN": 1.62}, "the_step_across_that_top_in_r²SCAN+rVV10": {"gas's_move_Å": 4.5, "film's_largest_move_Å": 0.4, "smallest_ring_found_that_the_gas_passes_through": "Si₁₂C₁₂", "top_above_the_minima_on_its_two_sides,_at_the_relaxations'_settings_eV": [1.09, 1.62]}}, "cell 3": {"search": "The potential tried 72 windows and relaxed 35 hops among 34 sites, in 27,130 force calls. The path repeats after 11.3 Å. DFT was run at 1 of its 3 tops, and at 3 of rival paths. It found a dip beside the highest, and so searched on beyond that.", "highest_top": {"energy_above_the_free_gas_eV": {"r²SCAN+rVV10": 0.86, "rev-vdW-DF2": 0.96, "PBE0-D3(BJ)": 0.8, "r²SCAN": 1.1}, "r²SCAN+rVV10": {"it_is": "a converged saddle", "zero-point_energy_above_the_free_gas's_eV": 0.05, "gas's_wavenumbers_per_cm": [160, 230, 240, 310, 2090], "gas's_bonds_Å": [1.146], "nearest_contacts_Å": "C···H 1.87, C···H 2.20, C···H 2.26, O···H 2.42, O···H 2.44, C···H 2.46", "gas's_Bader_charge": -0.1, "from_its_centre_to_the_untouched_film's_nearest_atom_Å": 1.23, "film's_largest_move_Å": "H 1.33", "film's_strain_energy_eV": 0.39, "film's_bonds_changed": "none", "gas's_atoms_from_its_centre_Å": "O 0.00 0.09 -0.48; C 0.00 -0.12 0.64", "film's_atoms_within_4_Å_of_that_centre": "H 0.58 -1.90 0.62; H 0.64 2.00 1.08; H -1.96 -1.02 1.07; H 2.11 1.13 0.61; H -2.30 0.79 -0.72; H 1.32 2.22 -0.52; C 1.57 2.09 0.54; H -0.42 -1.35 -2.41; C -2.33 0.67 -1.80; H -1.62 1.40 -2.23; H -1.53 1.48 2.31; H 1.73 -2.12 -1.59; Si -1.87 -1.01 -2.51; C -2.32 -2.04 1.27; H 0.82 1.45 2.95; Si 1.11 -3.25 0.32; H -0.94 3.37 0.29; H 2.90 -0.02 -2.07; H -1.80 -2.39 2.17; C 2.36 -2.86 -1.05; Si -2.09 -3.27 -0.10; H -3.99 0.04 0.07"}}, "barrier_to_diffusion_eV": {"r²SCAN+rVV10": 1.1, "rev-vdW-DF2": 1.16, "PBE0-D3(BJ)": 1.04, "r²SCAN": 1.09}, "the_step_across_that_top_in_r²SCAN+rVV10": {"gas's_move_Å": 4.2, "film's_largest_move_Å": 1.1, "smallest_ring_found_that_the_gas_passes_through": "our search found none, but can miss a large one", "top_above_the_minima_on_its_two_sides,_at_the_relaxations'_settings_eV": [0.95, 0.02]}}, "cell 4": {"search": "The potential tried 72 windows and relaxed 28 hops among 33 sites, in 25,464 force calls. The path repeats after 11.3 Å. DFT was run at 1 of its 3 tops, and at 2 of rival paths.", "highest_top": {"energy_above_the_free_gas_eV": {"r²SCAN+rVV10": 1.73, "rev-vdW-DF2": 1.78, "PBE0-D3(BJ)": 1.65, "r²SCAN": 2.0}, "r²SCAN+rVV10": {"it_is": "a converged saddle", "zero-point_energy_above_the_free_gas's_eV": 0.05, "gas's_wavenumbers_per_cm": [170, 200, 290, 320, 2090], "gas's_bonds_Å": [1.144], "nearest_contacts_Å": "C···H 1.85, O···H 2.09, C···H 2.09, C···H 2.21, O···H 2.33, C···H 2.53", "gas's_Bader_charge": -0.11, "from_its_centre_to_the_untouched_film's_nearest_atom_Å": 1.61, "film's_largest_move_Å": "H 1.09", "film's_strain_energy_eV": 0.97, "film's_bonds_changed": "none", "gas's_atoms_from_its_centre_Å": "O -0.45 -0.14 -0.14; C 0.60 0.18 0.19", "film's_atoms_within_4_Å_of_that_centre": "H 1.48 -1.08 -0.84; H -0.90 1.69 -1.03; H 1.10 -1.58 1.19; H -0.20 2.21 0.52; C -0.44 2.52 -0.49; H -1.65 1.17 1.87; H -1.74 -1.51 -1.52; H 1.81 0.82 -1.94; Si -0.11 -2.38 1.51; C 1.73 -1.96 -1.44; C -1.78 -1.62 1.87; H -0.56 -1.17 -2.79; C -1.10 -1.97 -2.27; H 2.10 -0.04 2.59; Si -1.96 0.03 2.76; Si 0.21 -3.10 -1.52; H 2.76 2.16 -0.10; H -1.23 3.27 -0.38; H -3.62 -0.53 0.28; C -0.29 -3.75 0.26; Si 0.99 3.38 -1.36; C 2.56 0.72 -2.74; H -0.36 0.84 -3.82; Si -3.36 -1.84 0.93"}}, "barrier_to_diffusion_eV": {"r²SCAN+rVV10": 2.09, "rev-vdW-DF2": 2.14, "PBE0-D3(BJ)": 2.02, "r²SCAN": 2.1}, "the_step_across_that_top_in_r²SCAN+rVV10": {"gas's_move_Å": 5.6, "film's_largest_move_Å": 2.4, "smallest_ring_found_that_the_gas_passes_through": "Si₉C₉", "top_above_the_minima_on_its_two_sides,_at_the_relaxations'_settings_eV": [2.09, 1.15]}}, "cell 5": {"search": "The potential tried 71 windows and relaxed 26 hops among 40 sites, in 21,767 force calls. The path repeats after 11.1 Å. DFT was run at 2 of its 7 tops, and at 1 of rival paths.", "highest_top": {"energy_above_the_free_gas_eV": {"r²SCAN+rVV10": 0.98, "rev-vdW-DF2": 1.08, "PBE0-D3(BJ)": 0.88, "r²SCAN": 1.24}, "r²SCAN+rVV10": {"it_is": "a converged saddle", "zero-point_energy_above_the_free_gas's_eV": 0.05, "gas's_wavenumbers_per_cm": [160, 200, 270, 290, 2110], "gas's_bonds_Å": [1.143], "nearest_contacts_Å": "O···H 2.02, C···H 2.20, O···H 2.34, C···H 2.36, C···H 2.42, O···H 2.47", "gas's_Bader_charge": -0.1, "from_its_centre_to_the_untouched_film's_nearest_atom_Å": 1.62, "film's_largest_move_Å": "H 1.02", "film's_strain_energy_eV": 0.43, "film's_bonds_changed": "none", "gas's_atoms_from_its_centre_Å": "O -0.06 0.41 0.26; C 0.08 -0.55 -0.35", "film's_atoms_within_4_Å_of_that_centre": "H -1.86 -0.44 0.56; H 0.42 0.52 -2.24; H 0.58 -1.32 1.89; H 2.43 -0.30 -0.40; H 1.29 1.69 1.67; C -2.63 -0.81 -0.10; C 2.60 0.76 -0.59; H -0.34 2.86 0.42; H -0.90 2.06 2.00; Si 1.77 1.13 -2.19; H -1.54 -0.18 -2.63; H 1.94 -2.30 -0.68; C 1.01 -0.98 2.84; Si 2.62 1.58 1.04; Si -2.42 -1.18 -1.98; H -1.80 -1.53 2.55; C -0.49 2.12 3.01; Si 0.23 0.52 3.69; H -3.27 1.72 -0.95; C 0.05 3.86 0.21; H 0.49 3.15 -2.29; C 1.56 2.98 -2.08"}}, "barrier_to_diffusion_eV": {"r²SCAN+rVV10": 1.07, "rev-vdW-DF2": 1.11, "PBE0-D3(BJ)": 0.98, "r²SCAN": 1.06}, "the_step_across_that_top_in_r²SCAN+rVV10": {"gas's_move_Å": 4.3, "film's_largest_move_Å": 0.5, "smallest_ring_found_that_the_gas_passes_through": "our search found none, but can miss a large one", "top_above_the_minima_on_its_two_sides,_at_the_relaxations'_settings_eV": [0.38, 0.6]}}}, "notes_on_the_results": {"doubts": ["The gas broke up or bonded to the film in 45 of the learned potential's 1230 relaxations to a site. Those runs are left out. Many starts force it into tight places, so that share isn't a likelihood. Such a reaction could hold it more tightly, or carry it through in another form. A path also has to go round any hop in which it reacts, which can make the barrier far higher.", "The search in cell 1 stopped at its limit, so a lower path is more likely to have been missed there."]}, "run_times": ["r²SCAN+rVV10 relaxation and vibrations of the free gas, in VASP (2 atoms): 667 s on 16 vCPUs (AMD EPYC).", "single points in r²SCAN+rVV10, then rev-vdW-DF2, then r²SCAN, then PBE0-D3(BJ), in VASP, 16 runs (2 to 146 atoms): 187 to 1,477 s each on 16 vCPUs (AMD EPYC, Intel Xeon).", "r²SCAN+rVV10 relaxation of the film alone, in VASP, 9 runs (144 atoms): 176 to 373 s each on 16 vCPUs (AMD EPYC, Intel Xeon).", "the search for sites and paths with the learned potential PET-MAD-S 1.6, 5 runs (146 atoms): 6,073 to 10,781 s each on 16 vCPUs (AMD EPYC).", "r²SCAN+rVV10 relaxation of the gas at a site, in VASP, 13 runs (146 atoms): 164 to 479 s each on 16 vCPUs (AMD EPYC, Intel Xeon).", "r²SCAN+rVV10 search for the saddle at a top, in VASP, 15 runs (146 atoms): 354 to 763 s each on 16 vCPUs (AMD EPYC, Intel Xeon).", "r²SCAN+rVV10 relaxations from both sides of the highest top, in VASP, 5 runs (146 atoms): 1,415 to 1,908 s each on 16 vCPUs (AMD EPYC, Intel Xeon).", "single points in r²SCAN+rVV10, in VASP, 10 runs (144 atoms): 165 to 306 s each on 16 vCPUs (AMD EPYC, Intel Xeon).", "r²SCAN+rVV10 vibrations of the gas in the held film, in VASP, 10 runs (146 atoms): 603 to 1,054 s each on 16 vCPUs (AMD EPYC, Intel Xeon)."]}